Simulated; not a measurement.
{"material": "Pm-3m FeNi₃(111) on Fm-3m Ag(111)", "family": "joints between two conductors", "design": {"substrate": "Ag", "film": "FeNi3", "fit": 1}, "method": "One abrupt interface between two stoichiometric slabs in vacuum, at 0 K, with the film strained to the substrate. Each crystal was relaxed beforehand in r²SCAN+rVV10 in VASP. The learned potential PET-MAD ranked its faces and endings, and with D3 chose the arrangement, and but for a ferromagnet set the film's thinning and inner displacements and each slab's far face, which DFT holds as they are. r²SCAN+rVV10 in our DFT code (PAW, 480 eV, dipole correction) relaxed up to 6 Å on each side of the interface, and the same atoms of each slab alone, for up to three pairs of endings. The values are those of the pair with the highest work of separation less what its two cuts cost in the potential.", "check_against_measurements": {"summary": "The works were compared with published values for 30 pairs. The 6 pairs of solid elements, whose values rest on estimated surface energies, were 0.27 J/m² off (root mean square), but the 24 of a metal on a carbide, nitride or boride, mostly measured as liquid drops and then raised by 28% (the median by which the solid metals' calculated surface energies exceed their liquids' measured surface tensions), were 1.3 J/m² too high on average, and their differences hardly beat predicting none (1.15 against 1.26 J/m²). The work functions of 41 faces, nearly all of elements, were 0.31 eV off, and 0.11 eV too low on average. Works between other compounds, and the distance, are unchecked. About a fifth of the library was added after this comparison: most of its magnets, ordered alloys and semimetals, every crystal of over 24 atoms, and those with Pr, Nd or a noble gas.", "properties": {"work of separation": {"bar": "missed, with an error in a change of 1.18 J/m², against a bar of 0.45 and 1.44 for predicting no change", "least_change_taken_as_resolved": "1.45 J/m²"}, "contact potential": {"bar": "missed, with an error in a change of 0.41 eV, against a bar of 0.30 and 0.82 for predicting no change", "least_change_taken_as_resolved": "0.45 eV"}}}, "warnings": ["Nothing tests whether the two crystals would react, or whether this interface could be grown. Other faces, endings or oxygen contents can give very different values."], "substrate": {"formula": "Ag", "space_group": "Fm-3m", "lattice_lengths_A": [4.083, 4.083, 4.083], "face": "(111)", "cells_in_the_ending": 1, "outer_planes_before_relaxing": "Ag, Ag at 2.4 Å", "bare_work_function_eV": 4.51}, "film": {"formula": "FeNi3", "space_group": "Pm-3m", "lattice_lengths_A": [3.505, 3.505, 3.505], "face": "(111)", "cells_in_the_ending": 1, "outer_planes_before_relaxing": "FeNi₃, FeNi₃ at 2.0 Å", "bare_work_function_eV": 5.11}, "fit": "1 cell of FeNi₃(111) on 3 of Ag(111), with [1-10] along [1-21], in 21.7 Å² and 39 atoms; the film is strained by +0.9% and +0.9% in the plane and −1.0% along its normal", "values": {"work_of_separation_J_per_m2": 2.8, "shortest_distance_across_A": 2.5, "contact_potential_eV": 0.6}, "standard_errors": {}, "definitions": {"work_of_separation_J_per_m2": "The energy to part the interface into two relaxed slabs, with the film still strained.", "shortest_distance_across_A": "The shortest distance between an atom of the substrate and one of the film.", "contact_potential_eV": "The film's work function less the substrate's, on the bare faces that join."}, "search": ["the learned potential PET-MAD, with D3's dispersion, relaxed 32 placings, and has a work of separation of 3.08 J/m² for this one", "FeNi₃ ends, before relaxing and in one cell of its face, in FeNi₃, FeNi₃ at 2.0 Å", "the potential has no spin, and was given Cr in place of Fe", "in the search, ferromagnetic FeNi₃ kept its bulk's structure throughout"], "other_endings": [], "bonding": "shortest distance across 2.50 Å (Ni–Ag, the film's atom first); contacts within 1.17 times their covalent radii and 0.7 Å of both atoms' shortest: Ni–Ag 23.1 per nm² at 2.50–2.80 Å, Fe–Ag 9.2 per nm² at 2.74 Å", "structure": {"cell_A": [[0.0, 5.0, 0.0], [-4.33, -2.5, 0.0], [0.0, 0.0, 35.84]], "symbols": "Ag Ag Ag Ag Ag Ag Ag Ag Ag Ag Ag Ag Ag Ag Ag Fe Ni Ni Ni Fe Ni Ni Ni Fe Ni Ni Ni Fe Ni Ni Ni Fe Ni Ni Ni Fe Ni Ni Ni", "substrate_atoms": 15, "positions_from_the_learned_potential_A": [[-2.89, 1.67, 7.02], [-2.89, -0.0, 9.37], [-1.44, 0.83, 11.72], [-2.87, 1.67, 14.07], [-2.88, 0.02, 16.48], [-4.33, -0.83, 7.02], [-4.33, 2.5, 9.37], [-2.89, 3.33, 11.72], [-4.33, -0.8, 14.09], [-4.33, 2.49, 16.34], [-1.44, 4.17, 7.02], [-1.44, 2.5, 9.37], [0.0, 3.33, 11.72], [-1.45, -0.83, 14.07], [-1.45, 2.53, 16.49], [-1.42, 0.18, 28.82], [-3.58, -1.07, 28.82], [-3.58, 1.43, 28.82], [-1.42, 2.68, 28.82], [-2.86, 2.68, 26.82], [-0.7, 3.93, 26.82], [-0.7, 1.43, 26.82], [-2.86, 0.18, 26.82], [-4.31, 0.18, 24.82], [-2.14, 1.43, 24.82], [-2.14, -1.07, 24.82], [-4.31, -2.32, 24.82], [-1.42, 0.18, 22.81], [-3.58, -1.07, 22.81], [-3.58, 1.43, 22.81], [-1.42, 2.68, 22.81], [-2.86, 2.68, 20.81], [-0.7, 3.93, 20.81], [-0.7, 1.43, 20.81], [-2.86, 0.18, 20.81], [-4.31, 0.18, 18.81], [-2.14, 1.43, 18.81], [-2.14, -1.07, 18.81], [-4.31, -2.32, 18.81]], "relaxed_positions_A": [[-2.89, 1.67, 7.02], [-2.89, -0.0, 9.37], [-1.44, 0.83, 11.72], [-2.87, 1.67, 14.08], [-2.86, 0.02, 16.46], [-4.33, -0.83, 7.02], [-4.33, 2.5, 9.37], [-2.89, 3.33, 11.72], [-4.33, -0.82, 14.09], [-4.31, 2.5, 16.39], [-1.44, 4.17, 7.02], [-1.44, 2.5, 9.37], [0.0, 3.33, 11.72], [-1.44, -0.83, 14.08], [-1.44, 2.53, 16.47], [-1.42, 0.18, 28.82], [-3.59, -1.07, 28.82], [-3.59, 1.43, 28.82], [-1.42, 2.68, 28.82], [-2.87, 2.68, 26.82], [-0.7, 3.93, 26.82], [-0.7, 1.43, 26.82], [-2.87, 0.18, 26.82], [-4.31, 0.18, 24.82], [-2.14, 1.43, 24.82], [-2.14, -1.07, 24.82], [-4.31, -2.32, 24.82], [-1.43, 0.18, 22.81], [-3.59, -1.08, 22.8], [-3.59, 1.43, 22.8], [-1.43, 2.68, 22.81], [-2.85, 2.68, 20.76], [-0.7, 3.92, 20.81], [-0.71, 1.44, 20.81], [-2.87, 0.17, 20.79], [-4.3, 0.18, 18.78], [-2.15, 1.41, 18.79], [-2.12, -1.08, 18.78], [-4.31, -2.3, 18.88]], "largest_force_eV_per_A": 0.02}, "run_times": ["structure search with the learned potential PET-MAD and D3 (39 atoms): 52 s on 16 vCPUs (AMD EPYC).", "r²SCAN+rVV10 relaxation of a slab in our DFT code, 3 runs (15 to 39 atoms): 12 to 192 s each on 16 vCPUs (AMD EPYC, Intel Xeon).", "r²SCAN+rVV10 single point of a slab in our DFT code, 3 runs (15 to 39 atoms): 17 to 247 s each on 16 vCPUs (AMD EPYC)."]}